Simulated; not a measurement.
{"formula": "MnAmTeO6", "space_group": "C2/c", "property": "effective masses", "method": {"name": "r²SCAN+U without spin–orbit coupling or phonons, as the bare bands' conductivity masses, averaged over each edge's carriers at 300 K", "program": "The DFT code and BoltzTraP2 26.3.1"}, "notes": ["A carrier's mass is the harmonic mean over directions.", "The distance to the next band is the least at one k-point, among the states within 0.1 eV of the edge.", "A density-of-states mass is that of one band with both spins which would hold as many carriers.", "The moments are held in their order, which a real crystal may have lost at 300 K. Another order, even of nearly the same energy, can halve or double a heavy mass.", "These masses can depend strongly on the U, and with the same U two codes differed by a quarter in one of our tests. Real carriers in such a crystal may hop as small polarons, which are left out.", "In reality an actinide's 5f bands are much changed by spin–orbit coupling and by correlation, which are left out, so the figures for any edge that is made of them are only a rough guide.", "Coordinates of k are in the reciprocal axes of the conventional cell.", "The remaining notes are on the crystal's structure and ground state.", "Nearly all the compounds of Am from which the hull is built are copies of like elements' compounds, so a missing competing phase is likelier than usual.", "A partly filled 5f shell has several states in r²SCAN, and a calculation can end in one that is up to 0.1 eV per atom above the lowest, with another gap and another ranking of the magnetic orders. In our tests against measurement, r²SCAN bound trivalent americium too weakly, by about 0.8 eV for each Am atom, and tetravalent by 0.4. So it can make americium divalent where it really isn't.", "The ground state's moments on americium are the spins alone, without the orbital moments that spin–orbit coupling brings. In trivalent americium, the usual kind, the orbital moment cancels the spin, so americium may really have no moment.", "r²SCAN puts the filled 5f levels of americium too high and the empty ones too low, so the real gap may be much wider than r²SCAN's, as it was by 1.5 to 2 eV in our tests of three dioxides.", "The ground state's two gaps alone don't show whether spin–orbit coupling has inverted the bands.", "With spin–orbit coupling a gap in r²SCAN+U is usually too narrow, unless the bands are inverted, so it needn't be nearer the real one than the gap without.", "r²SCAN+U can choose the wrong magnetic order, or give one to a crystal that really has none.", "With a U, an order of the d orbitals can distort a crystal far more than it really does."], "caution": "Some of these results are doubtful; see the notes after them.", "values": {"electron_mass_mₑ": 6.4, "electron_masses_by_direction_mₑ": {"along b": 4.8, "at 10° from the normal to the ab plane": 6.2, "at 10° from a": 10}, "electron_density_of_states_mass_mₑ": 4.7, "effective_density_of_conduction_states_at_300_K_per_cm3": 2.6e+20, "conduction_bottom_at": "near k = (0.29, 0, −0.32)", "distance_to_the_next_conduction_band_of_its_spin_eV": 0.0, "distance_to_the_conduction_bottom_of_the_other_spin_eV": 1.19, "hole_mass_mₑ": 12, "hole_masses_by_direction_mₑ": {"at 11° from a": 8.7, "along b": 12, "at 11° from the normal to the ab plane": 18}, "hole_density_of_states_mass_mₑ": 5.3, "effective_density_of_valence_states_at_300_K_per_cm3": 3.1e+20, "valence_top_at": "Γ", "distance_to_the_next_valence_band_of_its_spin_eV": 0.0, "distance_to_the_valence_top_of_the_other_spin_eV": 2.34}, "structure": {"cell": {"a": 5.333, "b": 8.778, "c": 10.124, "beta": 91.07}, "sites": [["Mn", "4e", 0, 0.3341, 0.25], ["Am", "4a", 0, 0, 0], ["Te", "4e", 0, 0.6701, 0.25], ["O", "8f", 0.1291, 0.4978, 0.856], ["O", "8f", 0.1579, 0.1849, 0.8643], ["O", "8f", 0.1926, 0.1811, 0.35]], "relaxed_in": "r²SCAN+U (U = 1.7 eV on Mn)", "starting_structure": "a guess, made by putting other elements into another crystal's structure, with its cell estimated from like compounds, by learned potentials and a fit to DFT's volumes"}, "ground_state": {"method": "r²SCAN+U", "program": "dft", "energy_above_hull_meV_per_atom": 0, "magnetic_order": "ferromagnetic"}, "notes_on_the_results": {"notes": ["Spin–orbit coupling, which is left out, takes much of r²SCAN+U's gap, so the real masses may be far from these, and even several times lighter.", "HSE06 puts the conduction bottom at zone-boundary point k = (0, 1, 0), so the electrons' masses may differ from these.", "The gap of these bands, 0.51 eV, is well under HSE06's, 2.50, so their edges may be other states than the real ones, or have other shapes.", "The real crystal may be a metal, without these band edges.", "The remaining notes are on the crystal's structure and ground state.", "The crystal's relaxation began in space group P-31c with 18 atoms in the primitive cell, and didn't keep that symmetry."], "on_the_method": {"known_error": "We have no test on magnets or on bands as narrow as its electrons' and holes', whose masses depend strongly on the functional and the U, and whose real carriers often hop as small polarons."}}, "run_times": {"this_property": ["r²SCAN+U single point with band energies, 6 runs (18 atoms, 180 k-points, spin-polarised): from 78 s (bands at 138 k-points) to 2.8 min (bands at 320 k-points) on 16 vCPUs (Intel Xeon), summing to 11 min.", "BoltzTraP2, band interpolation and Boltzmann transport (18 atoms, 10 bands, 464 irreducible k-points): 9 s on 4 vCPUs (Intel Xeon).", "Together these used 3.0 vCPU-hours."]}}